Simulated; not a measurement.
{"formula": "MgO", "crystal": "MgO", "space_group": "Fm-3m", "property": "how much a point defect lowers the lattice thermal conductivity", "of": {"defect": "Li between the atoms", "charge": 1, "unpaired_electrons": 0, "masses_amu": {"Li": 6.9}, "1e20_per_cm3_as_percent_of_the_atoms": 0.092}, "series": ["Defects between the atoms in MgO, at a charge of +1, as scatterers of heat", "Li between the atoms in MgO, at each charge, as a scatterer of heat", "Li between the atoms in different crystals, at a charge of +1, as a scatterer of heat"], "method": {"programs": "VASP 6.6.1 for the forces, phono3py 4.13 for three-phonon scattering and the Boltzmann equation, FourPhonon 1.3 for four-phonon scattering, and our own scripts for the sum over the three lowest branches, isotope scattering (by Tamura's formula), relaxations, force constants and T-matrix", "steps": ["The defect's spin and starting structure were taken from a separate search of ours in VASP, among several structures. By that search's energies in r²SCAN, set against HSE06's band edges, this is its stable charge for Fermi levels from 0 to 6.49 eV above the valence-band top, in a gap of 6.54 eV.", "It was relaxed in r²SCAN in supercells of 64 and 216 sites, and from r²SCAN's structure in HSE06 and in PBEsol in 64, each at that method's own lattice constants, in a uniform background charge. Since one k-point can distort a defect in the small supercell, r²SCAN relaxed it there with 4 symmetric ones, and the force that one alone then leaves was taken out of the other two methods' relaxations. Its distances and stretching constants are given for the large supercell in r²SCAN, and for the small one in the other two.", "In each of those, force constants were calculated for the guest and its first neighbours, and for any far-moved or spin-bearing atoms and their neighbours, by moves of ±0.02 Å, with symmetry used for equivalent atoms. HSE06 and PBEsol take the change from the small supercell to the large one from r²SCAN. Further out, to about 8 Å, the change in the force constants comes from the defect's strain and the pure crystal's third-order constants.", "Each phonon's rate of scattering is the T-matrix's, which holds to all orders for one defect in an endless crystal (after Mingo and others, 2010). It's averaged over the defect's orientations, multiplied by the concentration, and added to the phonon's other rates. A rate that is given for a frequency is a weighted mean over the phonons within about 12% of it, each scaled to it as the fourth power (or within about 20% and as the square, for the pure crystal's). So near a sharp resonance it can be far from the rate at that very frequency. Mass and bonds interfere, so their separate parts don't add up to the whole. A resonance here is a frequency at which one scattering channel's phase shift rises through an odd multiple of π/2, where that channel scatters as strongly as it can. It may be sharp or very broad, and is counted only if the shift goes on by at least 0.1π before it falls back. The shifts are found with the crystal's spectrum smoothed over about 0.2% of its highest frequency, so a resonance that needs a sharper feature of that spectrum, such as a flat band's edge, isn't counted. In 200 tests on coarser grids of frequencies and wavevectors, 96% gave the same result within 3%. In the others the lowest resonance moved by up to 60%, or was found on only one grid.", "The pure crystal was relaxed in each method, at 0 K and with no thermal expansion. HSE06's was relaxed in r²SCAN with the hybrid's change in the forces and stress added, as found in a supercell of 64 atoms.", "Its harmonic force constants come from moving each atom by ±0.02 Å, in r²SCAN in a supercell of 216 atoms. HSE06's and PBEsol's are those, plus the method's own difference from r²SCAN in 64 atoms. Each supercell has one k-point, away from Γ, and a cutoff of 420 eV. The dipoles' long-range part has VASP's Born charges in PBEsol, and the electronic permittivity in r²SCAN from our DFT code. It's multiplied by 1.01 in HSE06 and 0.92 in PBEsol, as fitted to their distant force constants.", "Its third- and fourth-order constants were fitted to the forces in small, randomly shaken supercells, in r²SCAN and in PBEsol. HSE06 has no fit of its own. It takes r²SCAN's, with the third order multiplied by 0.98, the ratio of the two methods' cubic forces in one shaken supercell.", "The conductivity is the lattice's alone, with three-phonon, four-phonon and natural isotope scattering, and is a mean over directions unless one is named. Relaxation times were summed over a mesh of 29,791 wavevectors, except in the three lowest branches, which our own script summed over 6,000 distinct ones that crowd towards Γ. There the three- and four-phonon rates are interpolated, with the three-phonon ones near Γ calculated on meshes two and four times as fine. For longer waves than were calculated, both are taken to fall as the square of the frequency. What the full solution of the Boltzmann equation adds to the relaxation times' result was taken from a mesh of 9,261 wavevectors, and the tunnelling between branches was added."], "known_error": "This method missed our pass mark against measurements at 300 K. For 11 impurities that give few free carriers, r²SCAN's added thermal resistivity is typically off by a factor of 1.6, either way, where the mark was 1.5. The worst three are off by 2.5 to 3, and the conductivity itself typically by 22%. Of 21 pairs of their samples that differ clearly, 15 are in the right order. A twelfth impurity gave no result. No oxide or interstitial is in that check. It's much worse for dopants that give free carriers. For five in Si, 3C-SiC and GaN, the measured added resistivity is typically four times r²SCAN's, and can be far more, probably because the carriers' own scattering is left out. So these values aren't those of a crystal with that many free carriers. The change in the force constants is cut off beyond the nearest atoms, in every method alike. Against r²SCAN's own forces for a frozen sound wave, on ten dopants, that put the bonds' part of the scattering off by about 10% in the middle of the acoustic band, and by a typical factor of 1.5 (2.7 at worst) at the lowest frequencies tested, either way. Against published calculations of 12 defects, r²SCAN's added resistivity is within 40% for nine. For three shallow dopants it's about two to four times smaller than theirs, which we haven't explained."}, "results": {"r²SCAN": {"mean_conductivity_at_300_K_without_free_carriers_W_per_m_K": {"pure": 50.4, "1e17 per cm³": 50.3, "1e18 per cm³": 50.2, "1e19 per cm³": 48.8, "1e20 per cm³": 39.5, "1e21 per cm³": 19.7}, "defects_per_cm3_that_lower_it_by": {"a tenth": 3.6e+19, "half": 5.1e+20}, "with_1e20_defects_per_cm3": {"fall_at_300_K_percent": 22, "added_thermal_resistivity_at_300_K_m_K_per_kW": 5.5, "conductivity_at_300_K_with_part_of_the_scattering_W_per_m_K": {"the change of the bonds alone, as if the guest had no mass": 39.5}, "other_conductivities_W_per_m_K": {"at 200 K": {"pure": 81.8, "with_defects": 57.8}, "at 400 K": {"pure": 36.0, "with_defects": 30.1}, "at 600 K": {"pure": 22.3, "with_defects": 20.0}, "with boundaries that limit free paths to 20 nm, at 300 K": {"pure": 19.7, "with_defects": 16.2}, "with boundaries that limit free paths to 100 nm, at 300 K": {"pure": 32.9, "with_defects": 25.4}, "with boundaries that limit free paths to 1000 nm, at 300 K": {"pure": 44.2, "with_defects": 33.9}}, "below_which_half_of_the_heat_is_carried_by_relaxation_times_at_300_K": {"frequency_THz": {"pure": 6.9}, "free_path_nm": {"pure": 33}}, "mean_scattering_rates_of_phonons_at_300_K_per_ns": {"2 THz": {"by_the_defects": 2.8, "by_their_bonds_alone": 2.8, "in_the_pure_crystal": 55}, "3 THz": {"by_the_defects": 16, "by_their_bonds_alone": 16, "in_the_pure_crystal": 140}, "4 THz": {"by_the_defects": 50, "by_their_bonds_alone": 50, "in_the_pure_crystal": 300}, "6 THz": {"by_the_defects": 110, "by_their_bonds_alone": 99, "in_the_pure_crystal": 330}, "8 THz": {"by_the_defects": 140, "by_their_bonds_alone": 140, "in_the_pure_crystal": 370}, "12 THz": {"by_the_defects": 190, "by_their_bonds_alone": 190, "in_the_pure_crystal": 540}}}, "lowest_resonance": {"frequency_THz": 7.3}, "the_guest's_neighbours": [{"to": "4 O", "distance_Å": 1.78, "stretching_constant_eV_per_Å2": 5.8}, {"to": "4 Mg", "distance_Å": 2.06, "stretching_constant_eV_per_Å2": 5.8}], "principal_stiffnesses_against_moving_that_atom_alone_eV_per_Å2": {"Li": [14.6, 14.6, 14.6]}}, "HSE06": {"mean_conductivity_at_300_K_without_free_carriers_W_per_m_K": {"pure": 51.2, "1e17 per cm³": 51.2, "1e18 per cm³": 51.0, "1e19 per cm³": 49.5, "1e20 per cm³": 39.7, "1e21 per cm³": 19.3}, "defects_per_cm3_that_lower_it_by": {"a tenth": 3.4e+19, "half": 4.8e+20}, "with_1e20_defects_per_cm3": {"fall_at_300_K_percent": 23, "added_thermal_resistivity_at_300_K_m_K_per_kW": 5.7, "conductivity_at_300_K_with_part_of_the_scattering_W_per_m_K": {"the change of the bonds alone, as if the guest had no mass": 39.7}, "other_conductivities_W_per_m_K": {"at 200 K": {"pure": 83.3, "with_defects": 57.7}, "at 400 K": {"pure": 36.7, "with_defects": 30.4}, "at 600 K": {"pure": 22.6, "with_defects": 20.1}, "with boundaries that limit free paths to 20 nm, at 300 K": {"pure": 19.8, "with_defects": 16.2}, "with boundaries that limit free paths to 100 nm, at 300 K": {"pure": 33.2, "with_defects": 25.3}, "with boundaries that limit free paths to 1000 nm, at 300 K": {"pure": 44.8, "with_defects": 33.9}}, "below_which_half_of_the_heat_is_carried_by_relaxation_times_at_300_K": {"frequency_THz": {"pure": 6.8}, "free_path_nm": {"pure": 34}}, "mean_scattering_rates_of_phonons_at_300_K_per_ns": {"2 THz": {"by_the_defects": 3.6, "by_their_bonds_alone": 3.6, "in_the_pure_crystal": 53}, "3 THz": {"by_the_defects": 21, "by_their_bonds_alone": 21, "in_the_pure_crystal": 130}, "4 THz": {"by_the_defects": 62, "by_their_bonds_alone": 62, "in_the_pure_crystal": 290}, "6 THz": {"by_the_defects": 120, "by_their_bonds_alone": 110, "in_the_pure_crystal": 330}, "8 THz": {"by_the_defects": 140, "by_their_bonds_alone": 140, "in_the_pure_crystal": 370}, "12 THz": {"by_the_defects": 190, "by_their_bonds_alone": 190, "in_the_pure_crystal": 540}}}, "lowest_resonance": {"frequency_THz": 7.2}, "the_guest's_neighbours": [{"to": "4 O", "distance_Å": 1.78, "stretching_constant_eV_per_Å2": 5.6}, {"to": "4 Mg", "distance_Å": 2.06, "stretching_constant_eV_per_Å2": 5.8}], "principal_stiffnesses_against_moving_that_atom_alone_eV_per_Å2": {"Li": [14.4, 14.4, 14.4]}}, "PBEsol": {"mean_conductivity_at_300_K_without_free_carriers_W_per_m_K": {"pure": 50.5, "1e17 per cm³": 50.5, "1e18 per cm³": 50.4, "1e19 per cm³": 48.7, "1e20 per cm³": 38.4, "1e21 per cm³": 18.1}, "defects_per_cm3_that_lower_it_by": {"a tenth": 3.1e+19, "half": 4.2e+20}, "with_1e20_defects_per_cm3": {"fall_at_300_K_percent": 24, "added_thermal_resistivity_at_300_K_m_K_per_kW": 6.3, "conductivity_at_300_K_with_part_of_the_scattering_W_per_m_K": {"the change of the bonds alone, as if the guest had no mass": 38.4}, "other_conductivities_W_per_m_K": {"at 200 K": {"pure": 81.1, "with_defects": 54.8}, "at 400 K": {"pure": 36.2, "with_defects": 29.5}, "at 600 K": {"pure": 22.3, "with_defects": 19.7}, "with boundaries that limit free paths to 20 nm, at 300 K": {"pure": 20.0, "with_defects": 16.2}, "with boundaries that limit free paths to 100 nm, at 300 K": {"pure": 33.5, "with_defects": 25.1}, "with boundaries that limit free paths to 1000 nm, at 300 K": {"pure": 44.8, "with_defects": 33.2}}, "below_which_half_of_the_heat_is_carried_by_relaxation_times_at_300_K": {"frequency_THz": {"pure": 6.9}, "free_path_nm": {"pure": 30}}, "mean_scattering_rates_of_phonons_at_300_K_per_ns": {"2 THz": {"by_the_defects": 3.8, "by_their_bonds_alone": 3.8, "in_the_pure_crystal": 55}, "3 THz": {"by_the_defects": 22, "by_their_bonds_alone": 22, "in_the_pure_crystal": 150}, "4 THz": {"by_the_defects": 66, "by_their_bonds_alone": 66, "in_the_pure_crystal": 290}, "6 THz": {"by_the_defects": 140, "by_their_bonds_alone": 120, "in_the_pure_crystal": 310}, "8 THz": {"by_the_defects": 130, "by_their_bonds_alone": 130, "in_the_pure_crystal": 350}, "12 THz": {"by_the_defects": 190, "by_their_bonds_alone": 190, "in_the_pure_crystal": 550}}}, "lowest_resonance": {"frequency_THz": 7.0}, "the_guest's_neighbours": [{"to": "4 O", "distance_Å": 1.78, "stretching_constant_eV_per_Å2": 5.4}, {"to": "4 Mg", "distance_Å": 2.07, "stretching_constant_eV_per_Å2": 5.7}], "principal_stiffnesses_against_moving_that_atom_alone_eV_per_Å2": {"Li": [13.9, 13.9, 13.9]}}}, "agreement": "At 300 K, 1e20 of these defects per cm³ lower the mean conductivity by 22% in r²SCAN, 23% in HSE06 and 24% in PBEsol. So the methods agree closely on the added resistivity, whose largest value is 1.14 times the smallest. The lowest resonance is at 7.3 THz in r²SCAN, 7.2 THz in HSE06 and 7.0 THz in PBEsol.", "structure": {"host": {"cell_in_Å": {"r²SCAN": {"a": 4.193}, "HSE06": {"a": 4.197}, "PBEsol": {"a": 4.208}}, "sites_in_r²SCAN": [["Mg", "4a", 0.0, 0.0, 0.0], ["O", "4b", 0.5, 0.5, 0.5]], "starting_structure": "a measured one from the Crystallography Open Database"}, "the_guest's_place_in_r²SCAN_as_fractions_of_the_cell": [0.25, 0.25, 0.75], "nearby_atoms_in_r²SCAN_in_Å_from_the_guest_with_x_along_a_and_y_in_the_plane_of_a_and_b": [["Li", 0.0, 0.0, 0.0], ["O", -1.03, 1.03, 1.03], ["O", 1.03, -1.03, 1.03], ["O", -1.03, -1.03, -1.03], ["O", 1.03, 1.03, -1.03], ["Mg", -1.19, -1.19, 1.19], ["Mg", 1.19, 1.19, 1.19], ["Mg", -1.19, 1.19, -1.19], ["Mg", 1.19, -1.19, -1.19]]}, "notes": {"on all the methods": ["These values are for this defect alone, spread at random, with no clusters or precipitates. The higher concentrations may be far more than the crystal can dissolve.", "A charged defect comes with free carriers or with other defects that balance its charge, and their own scattering is left out, as is any heat that carriers conduct. For a shallow dopant, the free carriers can scatter more than the dopant does.", "The charge's pull on the ions is included only within the supercell. In 16 tests in r²SCAN, carrying it on to 11 Å by Coulomb's law typically raised the added resistivity by about 10% (from −4 to +21%), so it's probably a little low here, unless other charges screen that pull. The rates at the lowest frequencies typically rose by half, and at most nearly threefold, while some others fell. In 56 more tests it moved the lowest resonance by over 10% in about a tenth, and at most by a factor of two.", "Spin–orbit coupling is left out.", "In r²SCAN, the added resistivity at 1e20 per cm³ changes by 0.75% without the finest mesh of wavevectors, by relaxation times.", "The pure crystal's own force constants and scattering rates were calculated once beforehand, in 138 core-hours, which the runs below leave out.", "VASP prints its BRMIX warning once in a charged cell's first, rough run, since that starts from neutral atoms' density. That one is harmless."]}, "run_times": ["r²SCAN relaxation in VASP, 2 runs (65 to 217 atoms): 334 to 1,152 s each on 32 vCPUs (Intel Xeon).", "r²SCAN relaxation in VASP (65 atoms): 50 s on 16 vCPUs (AMD EPYC).", "r²SCAN force constants in VASP (65 atoms): 677 s on 16 vCPUs (AMD EPYC).", "the change in the force constants, and the supercell's stability, 4 runs: 1 to 2 s each on 4 vCPUs (AMD EPYC, Intel Xeon).", "r²SCAN force constants in VASP, 2 runs (217 atoms): 1,523 to 1,762 s each on 32 vCPUs (AMD EPYC, Intel Xeon).", "the T-matrix, and the Boltzmann equation in phono3py, 3 runs: 382 to 437 s each on 16 vCPUs (AMD EPYC).", "the scattering's phase shifts, for any resonances, 3 runs: 90 to 98 s each on 16 vCPUs (AMD EPYC, Intel Xeon).", "HSE06 relaxation in VASP (65 atoms): 151 s on 16 vCPUs (AMD EPYC).", "HSE06 force constants in VASP (65 atoms): 1,306 s on 16 vCPUs (AMD EPYC).", "PBEsol relaxation in VASP (65 atoms): 42 s on 16 vCPUs (Intel Xeon).", "PBEsol force constants in VASP (65 atoms): 315 s on 16 vCPUs (AMD EPYC)."]}